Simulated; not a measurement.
{"formula": "Mn3(P2O7)2", "space_group": "P1", "property": "electric field gradients and quadrupole couplings", "method": {"name": "r²SCAN+U (U = 1.7 eV on Mn)", "program": "dft", "known_error": "In our tests on 74 crystals, none a known magnet or with a U, 83 quadrupole couplings lay typically 10% from the measured ones, but small ones can be far off, and in four salts with nearly degenerate d orbitals Fe's Mössbauer splittings were mostly 1.6 to 3 times too large."}, "notes": ["The gradients are for atoms at rest. Vzz is the tensor's principal value of largest size. A coupling is the size of eQVzz/h, for the isotope's tabulated quadrupole moment Q (Stone, IAEA, INDC(NDS)-0833, 2021). A site's number counts its element's sites in the structure's order.", "The gradients are those of the magnetic state, whose order, uneven filling of the orbitals or slight distortion can give a site a gradient or an asymmetry that the structure's symmetry forbids. Where it makes a site's atoms differ, the largest is given. An NQR line leaves out the hyperfine field of that order, which would split it.", "The remaining notes are on the crystal's structure and ground state.", "In our tests on oxides, the gap in r²SCAN with a U missed measured ones by 0.5 eV on average, and was about as often too wide as too narrow.", "r²SCAN+U can choose the wrong magnetic order, or give one to a crystal that really has none.", "With a U, an order of the d orbitals can distort a crystal far more than it really does."], "caution": "Some of these results are doubtful; see the notes after them.", "values": {"sites": {"Mn1": {"Vzz_1e21_V_per_m2": 2.63, "asymmetry": 0.47, "Vzz_axis": "at 89° to its shortest bond (to O)", "isotope": "55Mn", "quadrupole_coupling_size_MHz": 21.0, "highest_NQR_line_MHz": 6.05}, "Mn2": {"Vzz_1e21_V_per_m2": -3.7, "asymmetry": 0.31, "Vzz_axis": "towards a neighbouring O", "isotope": "55Mn", "quadrupole_coupling_size_MHz": 29.5, "highest_NQR_line_MHz": 8.7}, "Mn3": {"Vzz_1e21_V_per_m2": 4.41, "asymmetry": 0.77, "Vzz_axis": "towards a neighbouring O", "isotope": "55Mn", "quadrupole_coupling_size_MHz": 35.2, "highest_NQR_line_MHz": 9.67}, "Mn4": {"Vzz_1e21_V_per_m2": -1.84, "asymmetry": 0.23, "Vzz_axis": "at 84° to its shortest bond (to O)", "isotope": "55Mn", "quadrupole_coupling_size_MHz": 14.7, "highest_NQR_line_MHz": 4.36}, "Mn5": {"Vzz_1e21_V_per_m2": -2.04, "asymmetry": 0.87, "Vzz_axis": "towards a neighbouring O", "isotope": "55Mn", "quadrupole_coupling_size_MHz": 16.3, "highest_NQR_line_MHz": 4.4}, "Mn6": {"Vzz_1e21_V_per_m2": -0.99, "asymmetry": 0.7, "Vzz_axis": "at 71° to its shortest bond (to O)", "isotope": "55Mn", "quadrupole_coupling_size_MHz": 7.91, "highest_NQR_line_MHz": 2.2}, "P1": {"Vzz_1e21_V_per_m2": 5.73, "asymmetry": 0.69}, "P2": {"Vzz_1e21_V_per_m2": 6.43, "asymmetry": 0.66}, "P3": {"Vzz_1e21_V_per_m2": 5.08, "asymmetry": 0.31}, "P4": {"Vzz_1e21_V_per_m2": -5.43, "asymmetry": 1.0}, "P5": {"Vzz_1e21_V_per_m2": 5.62, "asymmetry": 0.81}, "P6": {"Vzz_1e21_V_per_m2": 4.72, "asymmetry": 0.23}, "P7": {"Vzz_1e21_V_per_m2": 5.79, "asymmetry": 0.55}, "P8": {"Vzz_1e21_V_per_m2": 5.72, "asymmetry": 0.42}, "O1": {"Vzz_1e21_V_per_m2": 13.7, "asymmetry": 0.41, "isotope": "17O", "quadrupole_coupling_size_MHz": 8.49, "highest_NQR_line_MHz": 2.47}, "O2": {"Vzz_1e21_V_per_m2": 12.8, "asymmetry": 0.5, "isotope": "17O", "quadrupole_coupling_size_MHz": 7.95, "highest_NQR_line_MHz": 2.28}, "O3": {"Vzz_1e21_V_per_m2": 8.36, "asymmetry": 0.91, "isotope": "17O", "quadrupole_coupling_size_MHz": 5.18, "highest_NQR_line_MHz": 1.39}, "O4": {"Vzz_1e21_V_per_m2": 8.43, "asymmetry": 0.46, "isotope": "17O", "quadrupole_coupling_size_MHz": 5.22, "highest_NQR_line_MHz": 1.51}, "O5": {"Vzz_1e21_V_per_m2": 9.47, "asymmetry": 0.84, "isotope": "17O", "quadrupole_coupling_size_MHz": 5.86, "highest_NQR_line_MHz": 1.59}, "O6": {"Vzz_1e21_V_per_m2": 11.4, "asymmetry": 0.35, "isotope": "17O", "quadrupole_coupling_size_MHz": 7.07, "highest_NQR_line_MHz": 2.07}, "O7": {"Vzz_1e21_V_per_m2": 9.63, "asymmetry": 0.13, "isotope": "17O", "quadrupole_coupling_size_MHz": 5.96, "highest_NQR_line_MHz": 1.78}, "O8": {"Vzz_1e21_V_per_m2": 8.73, "asymmetry": 0.45, "isotope": "17O", "quadrupole_coupling_size_MHz": 5.4, "highest_NQR_line_MHz": 1.56}, "O9": {"Vzz_1e21_V_per_m2": 10.5, "asymmetry": 0.68, "isotope": "17O", "quadrupole_coupling_size_MHz": 6.47, "highest_NQR_line_MHz": 1.8}, "O10": {"Vzz_1e21_V_per_m2": 9.15, "asymmetry": 0.3, "isotope": "17O", "quadrupole_coupling_size_MHz": 5.66, "highest_NQR_line_MHz": 1.67}, "O11": {"Vzz_1e21_V_per_m2": 9.13, "asymmetry": 0.82, "isotope": "17O", "quadrupole_coupling_size_MHz": 5.65, "highest_NQR_line_MHz": 1.54}, "O12": {"Vzz_1e21_V_per_m2": 11.2, "asymmetry": 0.49, "isotope": "17O", "quadrupole_coupling_size_MHz": 6.92, "highest_NQR_line_MHz": 1.99}, "O13": {"Vzz_1e21_V_per_m2": 11.2, "asymmetry": 0.15, "isotope": "17O", "quadrupole_coupling_size_MHz": 6.93, "highest_NQR_line_MHz": 2.07}, "O14": {"Vzz_1e21_V_per_m2": 11.2, "asymmetry": 0.34, "isotope": "17O", "quadrupole_coupling_size_MHz": 6.95, "highest_NQR_line_MHz": 2.04}, "O15": {"Vzz_1e21_V_per_m2": 10.9, "asymmetry": 0.43, "isotope": "17O", "quadrupole_coupling_size_MHz": 6.72, "highest_NQR_line_MHz": 1.95}, "O16": {"Vzz_1e21_V_per_m2": 11.3, "asymmetry": 0.05, "isotope": "17O", "quadrupole_coupling_size_MHz": 6.98, "highest_NQR_line_MHz": 2.09}, "O17": {"Vzz_1e21_V_per_m2": 11.5, "asymmetry": 0.43, "isotope": "17O", "quadrupole_coupling_size_MHz": 7.09, "highest_NQR_line_MHz": 2.06}, "O18": {"Vzz_1e21_V_per_m2": 9.22, "asymmetry": 0.66, "isotope": "17O", "quadrupole_coupling_size_MHz": 5.71, "highest_NQR_line_MHz": 1.6}, "O19": {"Vzz_1e21_V_per_m2": 10.2, "asymmetry": 0.55, "isotope": "17O", "quadrupole_coupling_size_MHz": 6.34, "highest_NQR_line_MHz": 1.81}, "O20": {"Vzz_1e21_V_per_m2": 8.79, "asymmetry": 0.33, "isotope": "17O", "quadrupole_coupling_size_MHz": 5.44, "highest_NQR_line_MHz": 1.6}, "O21": {"Vzz_1e21_V_per_m2": 10.1, "asymmetry": 0.54, "isotope": "17O", "quadrupole_coupling_size_MHz": 6.26, "highest_NQR_line_MHz": 1.79}, "O22": {"Vzz_1e21_V_per_m2": 9.6, "asymmetry": 0.34, "isotope": "17O", "quadrupole_coupling_size_MHz": 5.94, "highest_NQR_line_MHz": 1.74}, "O23": {"Vzz_1e21_V_per_m2": 12.0, "asymmetry": 0.08, "isotope": "17O", "quadrupole_coupling_size_MHz": 7.41, "highest_NQR_line_MHz": 2.22}, "O24": {"Vzz_1e21_V_per_m2": 8.77, "asymmetry": 0.55, "isotope": "17O", "quadrupole_coupling_size_MHz": 5.43, "highest_NQR_line_MHz": 1.55}, "O25": {"Vzz_1e21_V_per_m2": 9.0, "asymmetry": 0.91, "isotope": "17O", "quadrupole_coupling_size_MHz": 5.57, "highest_NQR_line_MHz": 1.49}, "O26": {"Vzz_1e21_V_per_m2": 8.22, "asymmetry": 0.98, "isotope": "17O", "quadrupole_coupling_size_MHz": 5.09, "highest_NQR_line_MHz": 1.35}, "O27": {"Vzz_1e21_V_per_m2": 12.8, "asymmetry": 0.56, "isotope": "17O", "quadrupole_coupling_size_MHz": 7.95, "highest_NQR_line_MHz": 2.26}, "O28": {"Vzz_1e21_V_per_m2": 14.0, "asymmetry": 0.35, "isotope": "17O", "quadrupole_coupling_size_MHz": 8.66, "highest_NQR_line_MHz": 2.54}}}, "structure": {"cell": {"a": 6.952, "b": 8.376, "c": 10.713, "alpha": 73.92, "beta": 80.55, "gamma": 93.67}, "sites": [["Mn", "1a", 0, 0, 0], ["Mn", "1a", 0.0279, 0.9086, 0.4363], ["Mn", "1a", 0.0575, 0.5211, 0.467], ["Mn", "1a", 0.0637, 0.419, 0.9186], ["Mn", "1a", 0.4546, 0.4482, 0.2683], ["Mn", "1a", 0.6235, 0.9776, 0.6415], ["P", "1a", 0.159, 0.6582, 0.1034], ["P", "1a", 0.1788, 0.1947, 0.172], ["P", "1a", 0.2647, 0.189, 0.557], ["P", "1a", 0.2735, 0.6966, 0.6504], ["P", "1a", 0.8049, 0.7195, 0.2595], ["P", "1a", 0.822, 0.2457, 0.3538], ["P", "1a", 0.9064, 0.2403, 0.7321], ["P", "1a", 0.9143, 0.7606, 0.8016], ["O", "1a", 0.1097, 0.1705, 0.6892], ["O", "1a", 0.1415, 0.8015, 0.7292], ["O", "1a", 0.1627, 0.2184, 0.0247], ["O", "1a", 0.1716, 0.0143, 0.2432], ["O", "1a", 0.1804, 0.6988, 0.5255], ["O", "1a", 0.1852, 0.5531, 0.0083], ["O", "1a", 0.192, 0.0781, 0.4834], ["O", "1a", 0.2112, 0.8415, 0.0372], ["O", "1a", 0.2598, 0.594, 0.2236], ["O", "1a", 0.2673, 0.523, 0.7397], ["O", "1a", 0.2843, 0.3754, 0.4744], ["O", "1a", 0.3505, 0.3081, 0.1799], ["O", "1a", 0.4532, 0.145, 0.6049], ["O", "1a", 0.469, 0.8053, 0.6042], ["O", "1a", 0.6044, 0.6191, 0.306], ["O", "1a", 0.6346, 0.2915, 0.3063], ["O", "1a", 0.7408, 0.1183, 0.7278], ["O", "1a", 0.797, 0.0643, 0.441], ["O", "1a", 0.8045, 0.8169, 0.6854], ["O", "1a", 0.8079, 0.8975, 0.1804], ["O", "1a", 0.8777, 0.5712, 0.8644], ["O", "1a", 0.8816, 0.8574, 0.8991], ["O", "1a", 0.9008, 0.3641, 0.4214], ["O", "1a", 0.9113, 0.4178, 0.6516], ["O", "1a", 0.9111, 0.707, 0.3793], ["O", "1a", 0.9154, 0.2325, 0.8776], ["O", "1a", 0.9281, 0.6216, 0.1697], ["O", "1a", 0.9773, 0.2628, 0.2227]], "relaxed_in": "r²SCAN+U (U = 1.7 eV on Mn)", "starting_structure": "a calculated one from the Materials Project"}, "ground_state": {"method": "r²SCAN+U", "program": "dft", "energy_above_hull_meV_per_atom": 51, "magnetic_order": "ferromagnetic"}, "notes_on_the_results": {"notes": ["By Löwdin's projections, Mn1's d orbitals hold 5.16 electrons, and dxy + dx²−y² − (dxz + dyz)/2 − dz² is −0.01, with z along the axis of Vzz; Mn2's d orbitals hold 5.15 electrons, and dxy + dx²−y² − (dxz + dyz)/2 − dz² is +0.03, with z along the axis of Vzz; Mn3's d orbitals hold 4.97 electrons, and dxy + dx²−y² − (dxz + dyz)/2 − dz² is +0.36, with z along the axis of Vzz. These counts move charge from anions to cations, so they compare only between sites with like neighbours, and to about 0.03 electron. A positive imbalance makes Vzz more positive, but uneven p orbitals, which aren't counted, often outweigh it.", "Where the asymmetry is near 1, Vzz's sign and axis say little.", "The remaining notes are on the crystal's structure and ground state.", "The crystal's relaxation began in space group P1 with 21 atoms in the primitive cell, and didn't keep that symmetry.", "Another structure of this formula, one from the Materials Project in space group P2_1/c, lies 27 meV per atom below the crystal.", "The electrons with a U may settle in several states, and this is the lowest that a search found in this cell."]}, "run_times": {"this_property": ["r²SCAN+U single point with electric field gradients (84 atoms, 96 k-points, spin-polarised): 27 min on 32 vCPUs (AMD EPYC).", "r²SCAN+U single point (84 atoms, 96 k-points, spin-polarised): 23 min on 32 vCPUs (Intel Xeon).", "Together these used 27 vCPU-hours."]}}